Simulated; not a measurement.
{"formula": "CaCrO4·H2O", "space_group": "Pbca", "property": "band gap", "method": {"name": "HSE06, without phonons or spin–orbit coupling, but for the values that name the coupling", "program": "dft", "known_error": "We have no test on chromates, and in our tests on 35 oxides of other early transition metals with wide gaps, HSE06 lay 1.0 eV above the measured edge of absorption on average."}, "notes": ["The chromate ion also absorbs light below this gap, by an excitation within the ion, so the gap is no edge of absorption.", "Coordinates of k are in the reciprocal axes of the conventional cell."], "structure": {"cell": {"a": 7.962, "b": 8.099, "c": 12.647}, "sites": [["Ca", "8c", 0.2356, 0.0946, 0.1691], ["Cr", "8c", 0.1281, 0.6182, 0.8757], ["O", "8c", 0.0041, 0.7249, 0.3998], ["O", "8c", 0.0262, 0.0296, 0.3133], ["O", "8c", 0.0896, 0.6548, 0.6096], ["O", "8c", 0.2076, 0.5522, 0.9855], ["O", "8c", 0.2193, 0.1731, 0.794], ["H", "8c", 0.0203, 0.1673, 0.8557], ["H", "8c", 0.0646, 0.6616, 0.5339]], "relaxed_in": "r²SCAN", "starting_structure": "a measured one from the Crystallography Open Database"}, "values": {"band_gap_eV": 4.34, "gap_type": "direct", "valence_top_at": "Γ", "conduction_bottom_at": "Γ", "least_direct_gap_eV": 4.34, "band_gap_with_spin_orbit_eV": 4.34}, "ground_state": {"method": "r²SCAN", "program": "dft", "energy_above_hull_meV_per_atom": 8, "band_gap_eV": 3.17, "magnetic_order": "none"}, "notes_on_the_results": {"notes": ["The conduction bands are as low at a point near k = (0.28, 0, 0), to within 0.01 eV.", "Spin–orbit coupling doesn't change the gap in r²SCAN on this structure, and so is taken not to change HSE06's."]}, "run_times": {"this_property": ["HSE06 single point with band energies (72 atoms, 8 k-points, bands at 6 k-points): 73 s on 32 vCPUs (AMD EPYC).", "r²SCAN+SOC single point with band energies (72 atoms, 18 k-points, with a search for the band edges over many further k-points): 73 s on 16 vCPUs (Intel Xeon).", "Together these used 58 vCPU-minutes.", "Of these, the runs added for a study of the band edges with spin–orbit coupling (methods run: r²SCAN+SOC) used 19 vCPU-minutes.", "A calculation may also rest on runs that weren't added for it."]}}